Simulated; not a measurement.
{"formula": "BaSr2TiO5", "space_group": "Immm", "property": "lattice thermal conductivity", "of": {"temperature_K": 600}, "method": {"name": "the phonons' Boltzmann equation with three-phonon, four-phonon and isotope scattering, and wave-like tunnelling between branches, on forces from r²SCAN", "program": "The DFT code, phono3py 4.13 and FourPhonon 1.3, with our own scripts for the force constants", "known_error": "In our tests near 300 K, some in PBEsol, crystals that were too anharmonic for this method or had imaginary modes came out at 0.3 to 4 times the measured value."}, "notes": ["The crystal is taken as perfectly ordered, and any mixing of its elements on one kind of site, as in a solid solution, would usually lower the conductivity, and greatly if their masses differ widely.", "Wavevectors q are in the reciprocal axes of the conventional cell.", "The remaining notes are on the crystal's structure and ground state.", "In a wide-gap oxide of Ti, V, Nb, Ta, Mo or W, the gap in r²SCAN is typically 0 to 15% below the measured edge of absorption, by our tests."], "caution": "Some of these results are doubtful; see the notes after them.", "values": {"conductivity_W_per_m_K": null}, "structure": {"cell": {"a": 3.878, "b": 5.987, "c": 11.74}, "sites": [["Ba", "2a", 0, 0, 0], ["Sr", "4j", 0.5, 0, 0.2863], ["Ti", "2c", 0.5, 0.5, 0], ["O", "2d", 0.5, 0, 0.5], ["O", "8l", 0, 0.2309, 0.376]], "relaxed_in": "r²SCAN", "starting_structure": "a calculated one from the Alexandria database"}, "ground_state": {"method": "r²SCAN", "program": "dft", "energy_above_hull_meV_per_atom": 29, "magnetic_order": "none"}, "notes_on_the_results": {"notes": ["The conductivity isn't settled, since at 600 K the calculated widths of its phonons are on average 8.5% of their frequencies, and we trust this perturbation theory only up to 8%. The fitted force constants give no imaginary phonon.", "The solution itself came to 1.90 W/(m K), as a mean over directions. That and the figures below may be far off, and count as no values. In our tests, crystals that were too anharmonic mostly came out at 0.4 to 0.9 times their measured conductivities, but CuI at 4 times. The force constants were fitted to the forces in 132 randomly displaced supercells, with Born charges found by perturbation theory with r²SCAN.", "By direction, the solution came to 2.64 W/(m K) along a, 1.63 along b and 1.44 along c.", "The heat capacity is 2.61 MJ/(m³ K). In displacements as large as classical thermal motion's, the cubic forces are 18% of the harmonic ones. The strongest bonds set that figure, which says little of a loosely held atom. Over all the modes, most of which carry little heat, the phonons' widths are on average 8.5% of their frequencies. Four-phonon collisions make 19% of the scattering of those that carry the heat.", "Half of the heat is carried by phonons below 87 cm⁻¹, and nine tenths below 377, in a spectrum that reaches 757. Half is carried by free paths of over 2.6 nm, in modes that hold 3.0% of the heat capacity. Half is carried by phonons that are faster than 2.8 km/s, and half by those that live longer than 1.1 ps. These medians follow whichever modes still carry the heat, so more scattering can raise them.", "By frequency, in steps of 100 cm⁻¹ from zero, the shares of the heat are 54, 21, 9, 7, 3 and 1%, with 4% above 600. By branch, counted from the lowest at each wavevector, the first 6 carry 9, 23, 16, 5, 5 and 7%, and the other 21 together 35%.", "These are the 8 modes with the largest shares of the heat on this mesh of 1,170 wavevectors, each with its number of equivalent wavevectors, its frequency, speed and lifetime, and their joint share: branch 3 at q = (0, 0, 1/5), ×2, 37 cm⁻¹, 6.2 km/s, 17 ps, 4.0%; branch 2 at q = (0, 0, 1/5), ×2, 19 cm⁻¹, 3.2 km/s, 36 ps, 2.4%; branch 2 at q = (1/13, 0, 0), ×2, 23 cm⁻¹, 3.5 km/s, 20 ps, 1.9%; branch 2 at q = (0, 1/9, 1/5), ×4, 32 cm⁻¹, 3.6 km/s, 12 ps, 1.9%; branch 3 at q = (0, 1/9, 0), ×2, 39 cm⁻¹, 6.2 km/s, 5.2 ps, 1.4%; branch 2 at q = (1/13, 1/9, 1/5), ×8, 37 cm⁻¹, 3.2 km/s, 5.8 ps, 1.3%; branch 3 at q = (1/13, 0, 1/5), ×4, 52 cm⁻¹, 5.1 km/s, 4.1 ps, 1.3%; branch 2 at q = (1/13, 0, 1/5), ×4, 32 cm⁻¹, 3.4 km/s, 9.4 ps, 1.3%. The modes nearest Γ also stand for the longer waves that the mesh misses, so their shares, and those of the lowest frequencies, depend on the mesh. The four-phonon rates are sampled at random, so the lifetime and share of a mode that is scattered mostly that way can be far off.", "It would be 20% higher without four-phonon scattering, the same with one isotope of each element, and 1% lower by relaxation times, which treat every collision as resisting the flow. Tunnelling between modes gives 28% of it, or 0.53 W/(m K), which is left out of the shares of the heat above. Our own correction for the longest sound waves, which phono3py's mesh samples poorly, gives 7% of the conductivity. In grains of 100 nm, whose walls scatter every phonon, it is 1.74 W/(m K), or 92% as much. That includes 0.53 W/(m K) of tunnelling, which was calculated again with the walls' scattering added to the modes' widths. Of the heat in those grains, tunnelling aside, half is carried below 106 cm⁻¹ and nine tenths below 399, and the lowest three branches carry 42%. With tunnelling, the conductivity within such a grain is 2.50 W/(m K) along a, 1.51 along b and 1.22 along c. Tunnelling isn't calculated again for the mean values without four-phonon scattering and with one isotope of each element, but is held at 0.53 W/(m K).", "By the fitted force constants, the lowest optical mode at Γ is 59 cm⁻¹, moving the atoms mostly along a, with 68% of its kinetic energy on Ba, 20% on Sr and 10% on O; and the lowest mode of the waves that double the cell, at the zone-boundary point q = (0, 0, 1), is 44 cm⁻¹, moving the atoms mostly along b, with 82% of its kinetic energy on Ba and 16% on Ti. A mode can be low because its atoms are heavy, so these shares needn't show which atom is held most loosely.", "At 600 K its phonons are strongly damped. Heat then also shifts their frequencies, which is left out, and can change the value by a third or more.", "A separate calculation of its harmonic spectrum, by frozen waves, found no imaginary mode at its own wavevectors."]}, "run_times": {"this_property": ["Drawing of randomly displaced supercells: 1 s on 4 vCPUs (AMD EPYC).", "r²SCAN single point, 134 runs: from 9 s (45 atoms, 2 k-points) to 25 s (45 atoms, 2×2×2 k-mesh) on 4 vCPUs (AMD EPYC), summing to 35 min.", "r²SCAN single point, 2 runs (45 atoms, 9 k-points): 10 to 13 s each on 16 vCPUs (AMD EPYC).", "r²SCAN DFPT permittivity and Born charges with their ground state (9 atoms, 64 k-points, further k-points of its own for the field's response): 27 s on 4 vCPUs (AMD EPYC).", "phono3py and FourPhonon, phonon Boltzmann transport with three-phonon scattering and randomly sampled four-phonon processes, after a fit of force constants to given forces (9 atoms, 1,170 three-phonon q-points): 4.2 min on 16 vCPUs (AMD EPYC).", "Together these used 3.6 vCPU-hours."]}}